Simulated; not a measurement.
{"property": "XPS core-level shifts at a defect", "host": "Hf₀.₅Zr₀.₅O₂ in hafnia's polar orthorhombic form, with Hf and Zr in alternate (001) planes", "formula": "HfZrO4", "space_group": "Pc", "defect": "Ga on a site of Hf next to Ta on a site of Hf", "symbol": "Ga_Hf–Ta_Hf(0)", "charge": 0, "series": ["Core-level shifts of Ga in Hf₀.₅Zr₀.₅O₂ in hafnia's polar orthorhombic form, with Hf and Zr in alternate (001) planes", "Core-level shifts of Ta in Hf₀.₅Zr₀.₅O₂ in hafnia's polar orthorhombic form, with Hf and Zr in alternate (001) planes", "Core-level shifts of the host's atoms around a guest on a site of Hf next to Ta on a site of Hf in Hf₀.₅Zr₀.₅O₂ in hafnia's polar orthorhombic form, with Hf and Zr in alternate (001) planes"], "method": "Every value is calculated by DFT, and not measured, in the plane-wave PAW program VASP 6.6.1. The cell has 144 sites, on a lattice from r²SCAN in our DFT code, with one mean-value k-point, a cutoff of 410 eV, a finer grid for the density than usual and the PAW files Ga_d_GW, Hf_sv_GW, O, Ta_pv and Zr_sv. The start is the lowest state of this charge in an earlier search of many sites, shapes and spins, in r²SCAN and HSE06. Its relaxation is in the meta-GGA r²SCAN, as a closed shell. That state's bonds, charges and core levels are used to choose at most three atoms, within 5.5 Å of the defect. On that structure, r²SCAN, the screened hybrid HSE06 and the GGA PBEsol give each one's binding energy as the difference of two total energies (ΔSCF), without and with a whole core hole. Its electron leaves the cell, the valence electrons relax, and the atoms and the other core electrons are held. The hole has no spin, and there is no spin–orbit coupling. Such an energy holds a constant of the PAW file, so only its shift is given, from a reference in the same supercell. Our own code aligns each cell with the perfect one by its far atoms' core levels, and takes out the potential of a charged defect's images, as Kumagai and Oba's point charges (Phys. Rev. B 89, 195205) in the crystal's calculated static permittivity. Bader charges are from critic2, with the smooth valence density summed in the whole density's basins, so they can differ from all-electron ones. The warm-ups start from neutral atoms' density, which in a charged cell draws a harmless warning from VASP's mixer (BRMIX).", "definitions": "A positive shift is to a higher binding energy. It's that between two peaks of one sample, with one Fermi level, in the limit of few defects. A defect that moves the Fermi level also moves all the peaks together, which isn't counted. A charged defect's own potential is counted, with no screening by free carriers or by a nearby defect of the other sign. The initial-state part is from the Kohn–Sham core level in the ground state, and the screening part is the rest, which is negative where the electrons screen the hole better than at the reference. The final state is the one that an SCF with a closed shell reached, and there are no satellites, widths or intensities. Few atoms lie beside a dilute defect, so a shift doesn't show that its peak could be seen. A small v is a vacancy.", "lab_check": "This method missed its lab check, whose mark was a mean miss of 25%. On 36 shifts of a host's atom with one or two known bonds changed, r²SCAN's mean miss was 0.63 eV, or 56% of the measured shifts' mean size (59% in HSE06 and 52% in PBEsol). Of the 34 that were measured at 0.3 eV or more, it gave 33 the right sign and 1 almost no shift, but it gave the smaller shift of Si–H in silicon the wrong sign. All are lines of O, C, Si, Ge or As, so no metal's line was checked, and none was measured at a lone defect in a bulk crystal. They are of the same bond at a surface, at an interface or in a film, where its strain, screening and charge differ. Our shift was too large in 13 of the 14 where our defect was charged (mostly O–H), and too small in 15 of the 22 where it was neutral. On 6 shifts between two forms of a guest, mostly in heavily doped or implanted samples, r²SCAN's mean miss was 2.55 eV (89%), with every sign right. Most of that miss is from two shifts in SiO₂ between forms of opposite charge, which it made about 2.5 times too large.", "known_error": "In our tests in r²SCAN, a cell about twice as large moved 35 shifts at 16 charged defects by a mean 0.02 eV (1.5% of their mean size) and at most 0.08, and 12 shifts at 6 neutral ones by a mean 0.04 eV (6%) and at most 0.15, at a deep defect in silicon. A cutoff of 600 eV with harder PAW files for the light elements moved 20 shifts by a mean 0.01 eV (0.7%). Like atoms' core levels in the perfect cells differ by up to 0.04 eV, and mostly by under 0.01, so a shift of under 0.1 eV means little. Searching 61 defects again, with three times the random moves, found a lower state at 7 of their 183 stable charges (4%).", "notes": ["In our test on one pair of gas molecules, the frozen core of this PAW file for Ta made the Ta 4f shift 16% larger than all-electron ΔSCF's in PySCF."], "lines": [{"line": "Ga 2p", "atom": "Ga1", "which": "the defect's own Ga", "neighbours_in_r²SCAN": "6 O at 1.94 to 2.26 Å", "Bader_charge_in_r²SCAN_e": 1.98, "against": "the line of Ga_Hf(-1) in the same crystal", "shift_eV": {"r²SCAN": 0.07, "HSE06": 0.07, "PBEsol": 0.08}, "agreement_between_methods": "The three methods agree that it's within 0.1 eV of zero. They span 0.01 eV.", "parts_in_r²SCAN_eV": {"initial_state": 0.07, "screening": 0.0}, "alignment_and_images_included_in_r²SCAN_eV": 0.08, "reference_sites_in_r²SCAN": [{"neighbours": "6 O at 1.95 to 2.25 Å", "Bader_charge_e": 1.98}]}, {"line": "Ta 4f", "atom": "Ta2", "which": "the defect's own Ta", "neighbours_in_r²SCAN": "7 O at 1.93 to 2.24 Å", "Bader_charge_in_r²SCAN_e": 2.95, "against": "the line of Ta_Hf(+1) in the same crystal", "shift_eV": {"r²SCAN": -0.32, "HSE06": -0.35, "PBEsol": -0.31}, "agreement_between_methods": "The three methods agree on the sign. They span 0.04 eV, or 12% of their mean size.", "parts_in_r²SCAN_eV": {"initial_state": -0.34, "screening": 0.02}, "alignment_and_images_included_in_r²SCAN_eV": -0.22, "reference_sites_in_r²SCAN": [{"neighbours": "7 O at 1.93 to 2.21 Å", "Bader_charge_e": 2.96}]}, {"line": "O 1s", "atom": "O9", "which": "the O whose bonds the defect changes most, or one of several such, which is on or near a site of its own, 2.1 Å from the nearest part of the defect", "neighbours_in_r²SCAN": "1 Ga at 2.06 Å, 2 Zr at 2.17 to 2.36 Å and 1 Ta at 2.21 Å", "Bader_charge_in_r²SCAN_e": -1.31, "against": "the line of O on the same kind of site in the perfect crystal", "shift_eV": {"r²SCAN": -0.16, "HSE06": -0.17, "PBEsol": -0.14}, "shift_from_the_mean_line_of_all_its_sites_eV": {"r²SCAN": 0.06, "HSE06": 0.06, "PBEsol": 0.08}, "agreement_between_methods": "The three methods agree on the sign. They span 0.03 eV, or 19% of their mean size.", "parts_in_r²SCAN_eV": {"initial_state": 0.08, "screening": -0.24}, "alignment_and_images_included_in_r²SCAN_eV": -0.13, "reference_sites_in_r²SCAN": [{"is_this_atom's": true, "share": 0.25, "neighbours": "2 Hf at 2.12 to 2.24 Å and 2 Zr at 2.15 to 2.26 Å", "Bader_charge_e": -1.34, "shift_from_the_mean_eV": 0.21}, {"share": 0.25, "neighbours": "2 Hf at 2.13 to 2.25 Å and 2 Zr at 2.13 to 2.26 Å", "Bader_charge_e": -1.35, "shift_from_the_mean_eV": 0.23}, {"share": 0.25, "neighbours": "2 Hf at 2.04 to 2.13 Å and 1 Zr at 2.17 Å", "Bader_charge_e": -1.33, "shift_from_the_mean_eV": -0.22}, {"share": 0.25, "neighbours": "2 Zr at 2.04 to 2.16 Å and 1 Hf at 2.13 Å", "Bader_charge_e": -1.32, "shift_from_the_mean_eV": -0.22}]}], "structure_in_r²SCAN": {"shape": "One Ga lies on a 7-fold site of Hf, with 6 O at 1.94 to 2.26 Å. One Ta lies on a 7-fold site of Hf, with 7 O at 1.93 to 2.24 Å. Those two atoms are 3.70 Å apart.", "largest_force_eV_per_Å": 0.02, "triplet_above_the_closed_shell_at_this_structure_and_k_point_eV": 4.51, "nearest_and_most_shifted_atoms": {"columns": "atom, x, y and z (Å from the defect's middle), Bader charge (e), and initial-state shift (eV; Ga 2p, Hf 4f, O 1s, Ta 4f and Zr 3d) from its own site in the perfect crystal, or for one of the defect's own atoms from its reference", "rows": ["Ga1 1.377 1.236 0.067 +1.98 +0.07", "Ta2 -1.377 -1.236 -0.067 +2.95 -0.34", "O3 -2.247 -2.830 -0.731 -1.28 +0.53", "O4 -0.552 -0.113 -1.413 -1.24 +0.00", "O5 0.353 2.663 -0.767 -1.32 +0.03", "O6 1.791 2.103 1.785 -1.31 -0.02", "O7 -2.672 -0.285 1.183 -1.31 +0.30", "O8 2.987 2.173 -0.766 -1.31 -0.12", "O9 -0.058 0.143 1.054 -1.31 +0.08", "O10 -0.863 -2.183 1.690 -1.31 +0.27", "O11 2.184 -0.144 -1.235 -1.33 -0.16", "O12 0.320 -2.265 -0.705 -1.30 +0.16", "O13 -3.019 -0.277 -1.258 -1.32 +0.00", "O14 2.568 -0.261 1.267 -1.32 -0.21", "O15 -0.851 2.826 1.783 -1.31 +0.04", "O16 -3.477 -2.945 1.768 -1.32 +0.03", "Hf17 3.895 3.817 -0.044 +2.66 -0.13", "Zr18 -1.693 -3.917 2.500 +2.68 +0.15"]}, "references": {"Ga_Hf(-1)": "One Ga lies on a 7-fold site of Hf, with 6 O at 1.95 to 2.25 Å.", "Ta_Hf(+1)": "One Ta lies on a 7-fold site of Hf, with 7 O at 1.93 to 2.21 Å."}, "primitive_cell_Å": ["0.0000 5.0511 0.0000", "-0.0077 0.0000 5.0781", "5.2654 0.0000 -0.0080"], "supercell_matrix": [[-2, 1, -1], [1, -2, -1], [-1, -2, 1]], "nearest_image_Å": 12.5}, "run_times": ["r²SCAN relaxation in VASP, with core levels and a triplet's single point, 3 runs (144 atoms): 697 to 1,162 s each on 16 vCPUs (AMD EPYC, Intel Xeon).", "r²SCAN relaxation of the perfect cell in VASP, with core levels (144 atoms): 273 s on 16 vCPUs (Intel Xeon).", "r²SCAN single point in VASP, and its Bader charges in critic2, 4 runs (144 atoms): 282 to 463 s each on 16 vCPUs (AMD EPYC, Intel Xeon).", "r²SCAN single points without a core hole and with each, in VASP, from a semilocal warm-up, 4 runs (144 atoms): 418 to 897 s each on 16 vCPUs (AMD EPYC, Intel Xeon).", "HSE06 single point without a core hole, in VASP, from a semilocal warm-up, 4 runs (144 atoms): 992 to 1,472 s each on 16 vCPUs (AMD EPYC, Intel Xeon).", "HSE06 single point with a core hole, in VASP, from a semilocal warm-up, 9 runs (144 atoms): 1,378 to 2,410 s each on 16 vCPUs (AMD EPYC, Intel Xeon).", "PBEsol single points without a core hole and with each, in VASP, from a semilocal warm-up, 4 runs (144 atoms): 339 to 669 s each on 16 vCPUs (AMD EPYC, Intel Xeon).", "PBEsol single point without a core hole, in VASP, from a semilocal warm-up (144 atoms): 182 s on 16 vCPUs (AMD EPYC)."]}